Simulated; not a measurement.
{"material": "amorphous SiO₂/largely crystalline HfO₂ with an oxide layer of 75% V and 25% Ta", "family": "dipole layers between amorphous silica and largely crystalline hafnia", "design": {"dopant": "Ta", "codopant": "V", "share": 75}, "added_cations_1e14_per_cm2": {"Ta": 1.81, "V": 5.44}, "method": "Learned potentials made this structure. NEP89 quenched the two films, and PET-MAD relaxed them, and then, with every mass set to 25 u, melted the middle of the stack at 5000 K, held it at 3200 K for 4.5 ps, cooled it to 1400 K in 9 ps and then to 100 K, and relaxed it. r²SCAN at 500 eV (PAW, Γ point, dipole correction) then relaxed it for up to 12 steps, towards 0.12 eV/Å. Atoms tagged 0 stayed where the potentials put them, and those tagged 2 moved as one body. The undoped stacks' and crystalline oxides' values were calculated beforehand in the DFT code, with the same PAW files. A threshold shift is the vacuum step of a blank, which is the same stack with a layer of HfO₂, less this stack's.", "check_against_measurements": "This method missed its check: for six elements, differences between mean shifts were 0.32 V off, where 0.25 was allowed and predicting no change gives 0.44. That supports a large change's direction, and not its size. The other quantities are unchecked. No measured shift was compared for V.", "limits": "There is no silicon channel, gate metal or fixed charge, and the layer was put at the interface by hand. The potentials have no explicit long-range electrostatics. PET-MAD's energies favour large dipoles more than r²SCAN's do, so it probably exaggerates differences between layers. The slab's free faces can set its gap. The melt's height is fixed by an assumed volume for each oxide, which the added thickness mostly repeats.", "note": "This is one small glass. Its step scatters from glass to glass by 0.6 to 1.2 V, depending on the layer, so only the mean of many is a prediction. A state's shares are as the DFT code divides it among the atoms, and another division would give other shares.", "zero_of_the_shifts": "The blank only adds HfO₂ to HfO₂, which should shift nothing, yet its vacuum step lies 0.26 ± 0.05 V from that of the stack with no layer, for an unknown cause. So the zero of these shifts is unsure by about that much, and those from the blank were mostly more negative than the measured ones.", "threshold_shift_of_all_cells_V": {"mean": -0.383, "standard_error": 0.068, "cells": 124, "mean_from_the_stack_with_no_layer": -0.123}, "r2SCAN": {"vacuum_step_hafnia_less_silica_eV": -1.726, "slab_gap_eV": 2.425, "highest_filled_state_shares": {"O": 0.94, "Si": 0.0, "Hf": 0.06, "V": 0.0, "Ta": 0.0}, "lowest_empty_state_shares": {"O": 0.26, "Si": 0.0, "Hf": 0.03, "V": 0.7, "Ta": 0.0}, "threshold_shift_V": 0.45, "largest_force_left_eV_per_angstrom": 0.106, "dopants": {"Ta": {"effective_coordination_number": 5.33, "oxygen_bond_angstrom": 1.947, "share_of_its_oxygens_on_Si": 0.18, "share_of_its_oxygens_on_Hf": 0.55}, "V": {"effective_coordination_number": 3.71, "oxygen_bond_angstrom": 1.697, "share_of_its_oxygens_on_Si": 0.19, "share_of_its_oxygens_on_Hf": 0.33}}, "Si_O_Si_bridges": 45, "oxygens_on_one_Si": 6, "O_O_bonds": 0}, "structure_from_the_learned_potentials": {"cell_angstrom": [10.5, 10.5, 30.0], "elements": "O O O O O O Si O Si Si Si O O O O O Si Si Si O O O O O O Si Si Si O O O Si O O O O Si O O O O Si O O O O Si Si O O Si Si O O Si O O O O O Si Si Si Si O O O Si O O O Si O O Hf O O Hf Hf Hf O O O Hf O O O O Hf O O O Hf O O Hf O O O O Hf O Hf O O Hf O O O O O O Hf Hf Hf O Hf Hf O O O Hf Hf O Hf O O O Hf O Hf O O O O O O O O Hf Hf O O Hf O O O V V Ta O O O O O O V O O Ta V V O O O O V O O O O O", "tags": "0100011001001011101011011001110111101000011011110111000011000001101010102222111211211221221221212221112212222111221111111222111212112121212222111111111111111111111111111111", "positions_angstrom": [[2.609, 7.785, 8.256], [6.169, 6.463, 11.396], [5.663, 5.964, 8.473], [4.306, 8.141, 6.308], [8.296, 1.01, 6.145], [7.879, 8.459, 11.755], [9.273, 1.493, 12.296], [8.242, 5.737, 7.468], [5.286, 4.387, 8.407], [9.915, 4.551, 11.594], [10.488, 8.053, 6.422], [6.395, 3.799, 7.398], [3.805, 2.473, 11.855], [2.153, 3.563, 5.688], [5.158, 3.764, 9.892], [1.032, 9.587, 9.67], [1.827, 6.408, 11.729], [8.825, 5.439, 5.982], [1.258, 8.065, 9.119], [3.838, 4.085, 7.745], [4.248, 1.38, 9.574], [3.423, 5.98, 11.65], [0.274, 1.742, 5.978], [7.34, 2.009, 17.576], [5.884, 9.526, 13.019], [6.728, 1.001, 6.475], [0.624, 3.317, 6.222], [5.009, 8.588, 13.992], [7.916, 7.021, 9.616], [2.537, 3.674, 9.889], [6.477, 1.127, 8.103], [5.492, 0.4, 9.194], [0.83, 5.187, 12.156], [6.287, 10.325, 10.494], [5.339, 4.547, 12.863], [6.797, 8.0, 7.492], [1.056, 3.325, 9.291], [1.538, 8.068, 5.904], [9.853, 0.628, 8.172], [2.889, 5.972, 6.233], [6.051, 10.086, 6.051], [2.049, 8.43, 14.093], [9.925, 0.796, 10.954], [4.785, 4.361, 5.328], [1.229, 1.72, 9.411], [1.285, 6.971, 10.301], [3.872, 2.806, 10.272], [0.212, 0.49, 9.561], [9.567, 6.902, 5.684], [10.361, 4.048, 10.106], [7.009, 9.866, 11.893], [7.723, 6.912, 11.201], [9.976, 4.324, 5.652], [4.895, 9.647, 8.373], [7.15, 6.618, 8.285], [6.222, 2.207, 5.491], [1.729, 7.687, 12.707], [4.909, 7.048, 13.547], [7.487, 4.775, 5.219], [0.604, 3.731, 7.776], [3.409, 4.463, 6.211], [5.507, 8.925, 7.054], [6.265, 3.812, 5.777], [4.918, 6.025, 12.313], [8.898, 9.709, 15.436], [0.049, 7.833, 8.074], [9.288, 3.148, 12.207], [2.859, 7.511, 6.673], [8.777, 5.745, 11.669], [9.984, 9.557, 6.073], [7.848, 0.679, 12.374], [9.77, 0.587, 6.566], [8.849, 3.604, 22.767], [1.856, 8.855, 22.774], [7.1, 10.269, 23.252], [3.6, 1.209, 24.781], [0.121, 4.626, 21.104], [3.517, 0.779, 19.64], [1.783, 3.325, 20.702], [5.351, 2.356, 24.355], [3.645, 10.0, 21.2], [3.847, 2.906, 16.979], [3.605, 8.9, 24.732], [8.72, 8.665, 17.219], [3.595, 4.771, 21.111], [1.853, 6.133, 22.964], [7.102, 6.46, 24.776], [0.256, 8.597, 17.3], [7.101, 5.018, 23.251], [1.852, 3.605, 22.77], [9.849, 5.839, 14.395], [5.354, 3.602, 22.768], [3.601, 10.268, 23.256], [5.397, 7.334, 18.754], [8.851, 8.853, 22.77], [7.011, 6.088, 19.475], [0.103, 6.459, 24.779], [5.35, 0.881, 22.967], [7.102, 1.21, 24.777], [1.925, 1.914, 19.075], [1.696, 8.447, 20.673], [3.63, 7.442, 20.82], [8.85, 2.356, 24.352], [3.603, 3.651, 24.726], [3.58, 2.253, 21.023], [1.854, 7.604, 24.356], [1.852, 0.883, 22.966], [0.101, 1.211, 24.779], [3.603, 6.458, 24.777], [8.267, 6.929, 16.279], [7.17, 4.739, 21.107], [0.126, 0.802, 16.593], [0.102, 10.27, 23.255], [3.602, 5.018, 23.25], [8.882, 8.611, 20.631], [7.362, 2.204, 20.469], [5.418, 3.318, 20.637], [3.611, 5.952, 19.408], [1.878, 9.92, 19.268], [0.072, 10.003, 21.076], [8.232, 4.497, 18.813], [5.352, 7.605, 24.352], [1.852, 2.356, 24.354], [0.101, 8.901, 24.73], [5.298, 8.582, 20.729], [5.362, 4.782, 19.214], [5.238, 1.83, 19.23], [8.851, 0.88, 22.964], [0.259, 0.695, 19.339], [5.35, 8.853, 22.768], [6.89, 0.6, 19.17], [6.993, 7.42, 20.973], [5.352, 6.13, 22.962], [0.059, 2.089, 20.852], [7.099, 8.902, 24.727], [5.058, 9.865, 19.141], [7.102, 3.653, 24.728], [1.25, 3.624, 16.467], [0.099, 3.652, 24.726], [0.101, 5.02, 23.252], [8.852, 7.605, 24.355], [8.852, 6.132, 22.965], [7.016, 10.0, 20.954], [8.993, 3.474, 20.655], [10.472, 7.51, 20.841], [0.234, 5.943, 16.97], [1.977, 7.328, 15.256], [8.509, 3.187, 17.642], [4.012, 1.571, 15.825], [1.603, 7.325, 17.126], [3.076, 5.684, 17.181], [5.601, 8.508, 15.511], [3.066, 3.876, 14.107], [9.732, 2.484, 18.582], [8.431, 7.462, 18.91], [3.501, 9.167, 14.034], [10.273, 0.153, 15.125], [6.954, 9.594, 17.614], [0.967, 9.57, 14.433], [5.071, 8.913, 17.276], [2.509, 4.018, 17.318], [9.4, 5.656, 15.891], [2.604, 1.226, 15.217], [2.198, 4.418, 19.062], [1.918, 7.104, 19.055], [8.972, 10.129, 19.027], [4.303, 3.233, 13.367], [5.079, 2.083, 14.487], [9.976, 1.24, 13.742], [4.571, 0.229, 16.804], [8.772, 3.935, 16.115], [3.309, 8.399, 17.247]]}, "structure_after_r2SCAN": {"cell_angstrom": [10.5, 10.5, 30.0], "elements": "O O O O O O Si O Si Si Si O O O O O Si Si Si O O O O O O Si Si Si O O O Si O O O O Si O O O O Si O O O O Si Si O O Si Si O O Si O O O O O Si Si Si Si O O O Si O O O Si O O Hf O O Hf Hf Hf O O O Hf O O O O Hf O O O Hf O O Hf O O O O Hf O Hf O O Hf O O O O O O Hf Hf Hf O Hf Hf O O O Hf Hf O Hf O O O Hf O Hf O O O O O O O O Hf Hf O O Hf O O O V V Ta O O O O O O V O O Ta V V O O O O V O O O O O", "tags": "0100011001001011101011011001110111101000011011110111000011000001101010102222111211211221221221212221112212222111221111111222111212112121212222111111111111111111111111111111", "positions_angstrom": [[2.609, 7.785, 8.256], [6.1, 6.499, 11.46], [5.663, 5.964, 8.473], [4.306, 8.141, 6.308], [8.296, 1.01, 6.145], [7.794, 8.509, 11.762], [9.198, 1.55, 12.247], [8.242, 5.737, 7.468], [5.286, 4.387, 8.407], [9.872, 4.62, 11.575], [10.488, 8.053, 6.422], [6.395, 3.799, 7.398], [3.833, 2.498, 11.837], [2.153, 3.563, 5.688], [5.166, 3.763, 9.891], [1.04, 9.627, 9.65], [1.763, 6.491, 11.782], [8.825, 5.439, 5.982], [1.259, 8.095, 9.115], [3.838, 4.085, 7.745], [4.211, 1.402, 9.527], [3.363, 6.078, 11.744], [0.274, 1.742, 5.978], [7.302, 2.182, 17.666], [5.831, 9.621, 13.054], [6.728, 1.001, 6.475], [0.624, 3.317, 6.222], [4.925, 8.721, 14.034], [7.862, 7.03, 9.643], [2.536, 3.71, 9.894], [6.477, 1.127, 8.103], [5.464, 0.418, 9.178], [0.758, 5.268, 12.19], [6.21, 10.355, 10.503], [5.225, 4.638, 13.0], [6.797, 8.0, 7.492], [1.047, 3.375, 9.303], [1.538, 8.068, 5.904], [9.853, 0.628, 8.172], [2.889, 5.972, 6.233], [6.051, 10.086, 6.051], [1.956, 8.568, 14.118], [9.877, 0.798, 10.952], [4.785, 4.361, 5.328], [1.186, 1.771, 9.468], [1.275, 7.046, 10.336], [3.866, 2.821, 10.25], [0.193, 0.517, 9.568], [9.567, 6.902, 5.684], [10.373, 4.157, 10.094], [6.936, 9.922, 11.898], [7.649, 6.953, 11.227], [9.976, 4.324, 5.652], [4.895, 9.647, 8.373], [7.15, 6.618, 8.285], [6.222, 2.207, 5.491], [1.626, 7.753, 12.775], [4.874, 7.165, 13.629], [7.487, 4.775, 5.219], [0.604, 3.731, 7.776], [3.409, 4.463, 6.211], [5.507, 8.925, 7.054], [6.265, 3.812, 5.777], [4.854, 6.116, 12.411], [8.783, 9.744, 15.421], [0.049, 7.833, 8.074], [9.236, 3.198, 12.128], [2.859, 7.511, 6.673], [8.719, 5.795, 11.687], [9.984, 9.557, 6.073], [7.77, 0.752, 12.33], [9.77, 0.587, 6.566], [8.76, 3.771, 22.86], [1.768, 9.022, 22.867], [7.011, 10.436, 23.345], [3.511, 1.376, 24.874], [0.037, 4.8, 21.185], [3.437, 0.963, 19.727], [1.695, 3.499, 20.793], [5.262, 2.523, 24.448], [3.574, 10.176, 21.288], [3.742, 3.115, 17.015], [3.516, 9.068, 24.825], [8.636, 8.864, 17.291], [3.505, 4.951, 21.196], [1.764, 6.3, 23.057], [7.014, 6.627, 24.869], [0.177, 8.836, 17.397], [7.012, 5.186, 23.344], [1.763, 3.773, 22.863], [9.719, 6.134, 14.484], [5.266, 3.769, 22.861], [3.512, 10.435, 23.349], [5.332, 7.527, 18.842], [8.762, 9.02, 22.863], [6.936, 6.283, 19.551], [0.014, 6.627, 24.872], [5.261, 1.049, 23.06], [7.013, 1.378, 24.87], [1.827, 2.085, 19.183], [1.616, 8.614, 20.767], [3.551, 7.618, 20.905], [8.762, 2.524, 24.445], [3.514, 3.818, 24.819], [3.494, 2.427, 21.108], [1.765, 7.772, 24.449], [1.763, 1.05, 23.059], [0.012, 1.378, 24.872], [3.515, 6.625, 24.87], [8.119, 7.101, 16.427], [7.092, 4.921, 21.193], [-0.073, 0.98, 16.521], [0.013, 10.437, 23.348], [3.513, 5.186, 23.343], [8.792, 8.788, 20.724], [7.284, 2.386, 20.556], [5.336, 3.504, 20.721], [3.526, 6.134, 19.494], [1.786, 10.096, 19.383], [-0.023, 10.175, 21.182], [8.135, 4.663, 18.886], [5.264, 7.772, 24.445], [1.763, 2.523, 24.447], [0.012, 9.068, 24.823], [5.22, 8.764, 20.821], [5.278, 4.976, 19.311], [5.161, 2.024, 19.317], [8.763, 1.047, 23.057], [0.165, 0.873, 19.482], [5.261, 9.021, 22.86], [6.81, 0.787, 19.261], [6.914, 7.592, 21.069], [5.264, 6.298, 23.055], [-0.037, 2.264, 20.97], [7.01, 9.069, 24.82], [4.992, 10.05, 19.238], [7.013, 3.82, 24.821], [1.14, 3.852, 16.547], [0.01, 3.82, 24.818], [0.013, 5.188, 23.345], [8.764, 7.772, 24.448], [8.764, 6.299, 23.058], [6.929, 10.181, 21.047], [8.904, 3.663, 20.746], [10.385, 7.694, 20.939], [0.131, 6.169, 17.045], [1.892, 7.549, 15.358], [8.466, 3.365, 17.718], [3.87, 1.727, 15.926], [1.503, 7.55, 17.223], [2.968, 5.877, 17.256], [5.46, 8.725, 15.577], [2.872, 3.862, 14.011], [9.688, 2.674, 18.676], [8.355, 7.663, 19.004], [3.412, 9.294, 14.004], [10.122, 0.246, 15.094], [6.88, 9.786, 17.683], [0.873, 9.719, 14.409], [4.988, 9.117, 17.364], [2.413, 4.221, 17.393], [9.286, 5.879, 15.979], [2.451, 1.332, 15.381], [2.134, 4.584, 19.146], [1.813, 7.276, 19.149], [8.886, 10.324, 19.117], [4.193, 3.276, 13.372], [4.916, 2.149, 14.547], [9.851, 1.333, 13.719], [4.435, 0.426, 16.964], [8.691, 4.152, 16.2], [3.245, 8.54, 17.374]]}, "run_times": ["melt and quench of 2 cells with the learned potential PET-MAD, 64 runs (172 atoms): 4,335 to 5,712 s each on 4 vCPUs (AMD EPYC).", "r²SCAN relaxation, 128 runs (172 atoms): 114 to 1,247 s each on 16 vCPUs (AMD EPYC, Intel Xeon).", "HSE06 single point, 4 runs (172 atoms): 740 to 2,369 s each on 16 vCPUs (AMD EPYC, Intel Xeon)."]}